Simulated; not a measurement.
{"formula": "La2NiRhGe4", "space_group": "Amm2", "property": "Bader charges", "method": {"name": "r²SCAN, with Bader's analysis of the density", "program": "our DFT code", "known_error": "In our tests on over 100 crystals, our DFT code's and VASP's mean charges of an element differed by 0.01 e in the median, and by about 0.3 e at most, in perchlorates, where our DFT code's match a calculation with all the electrons."}, "notes": ["Sites are numbered by element in the order of the structure's list, and are given only where an element's atoms differ by 0.05 e or more.", "A Bader charge is not an oxidation state: in a salt it's usually smaller, and in an alloy it also counts how the atoms share the space.", "Our own script averages the atoms' charges, and gives any maximum of the density on a bond between two like atoms of a non-metal or metalloid to those atoms.", "Electrons between the atoms, as in an electride, count as an atom's unless the density has a maximum there."], "values": {"mean_charges_e": {"La": 1.54, "Ni": -0.46, "Rh": -0.92, "Ge": -0.42}, "charges_of_unlike_sites_e": {"Ge1": -0.12, "Ge2": -0.75, "Ge3": -0.68, "Ge4": -0.15}, "mean_basin_volumes_Å3": {"La": 21.9, "Ni": 14.7, "Rh": 19.9, "Ge": 20.4}}, "structure": {"cell": {"a": 4.289, "b": 4.363, "c": 17.106}, "sites": [["La", "2a", 0, 0, 0], ["La", "2b", 0.5, 0, 0.2173], ["Ni", "2a", 0, 0, 0.7896], ["Rh", "2b", 0.5, 0, 0.4258], ["Ge", "2a", 0, 0, 0.3542], ["Ge", "2a", 0, 0, 0.6525], ["Ge", "2b", 0.5, 0, 0.5678], ["Ge", "2b", 0.5, 0, 0.854]], "relaxed_in": "r²SCAN", "starting_structure": "a calculated one from the Open Quantum Materials Database"}, "ground_state": {"method": "r²SCAN", "program": "our DFT code", "energy_above_hull_meV_per_atom": 1, "magnetic_order": "none"}, "run_times": {"this_property": ["Our DFT code, r²SCAN single point with Bader charges (8 atoms, 512 k-points): 55 s on 4 vCPUs (AMD EPYC)."]}}